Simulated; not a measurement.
{"material": "amorphous Si₅₆Ca₄₄ oxide", "family": "silicate glasses and oxynitrides", "design": {"base": "Si", "second": "Ca", "second_percent": 44, "third": null, "third_percent": 0, "fourth": null, "fourth_percent": 0, "nitrogen": 0}, "nominal_atomic_percent": {"Ca": 17.19, "O": 60.94, "Si": 21.88}, "method": "One cell of this glass, which learned potentials quenched from the melt and DFT then relaxed. One cell's values scatter about the glass's. Springs kept the hot anions from pairing. So fast a quench leaves more disorder than a real glass has, and the composition may really crystallise or unmix. VASP then calculated the cells in r²SCAN+rVV10 at one k-point, without spin. A cell counts as relaxed if no force is over 0.15 eV/Å. A learned potential proposes how the ions follow a strain or a field, and directions in which it slides are pinned. That can leave one cell's modulus a fifth too high. The moduli are Voigt's averages, an upper bound. Neighbours are counted within 1.32 times the cation's usual distance to its three nearest anions, and their means are over the cations. The mean bond length averages each kind of bond's median. The formation energy is from the elements' crystals and molecules, whose runs had their own cutoff and k-meshes, with no correction. The electrons' responses are plain r²SCAN's. The spectrum is of independent electrons on a finer mesh, with the empty bands raised by HSE06's shift. Tauc's line is fitted where α is 30,000 to 200,000 per cm, and no gap is given where it ends well below the cells' lowest transitions. The index is at 633 nm, from ε∞ in a finite field, with that spectrum's dispersion.", "check_against_measurements": {"summary": "Against measurements on dense films and bulk glasses of oxides and oxynitrides, this method's mean error, and its root-mean-square error in a change, were: density 1% low and 5% (45 cases); Young's modulus 18% low and 21% (29 cases); index 1% high and 3% (34 cases); dielectric constant κ 3% low and 37% (76 cases); Tauc gap 13% low and 23% (31 cases, and 1 with no value). Over amorphous materials of all sorts, they were 1% high and 2% for 50 bond lengths, and 1% high and 13% for 53 coordination numbers. No formation energy or thermal conductivity was compared.", "properties": {"density": {"bar": "met", "least_change_taken_as_resolved": "12%"}, "Young's modulus": {"bar": "missed, with an error in a change of 21% (23% among films), against a bar of 11% and 64% for predicting no change", "least_change_taken_as_resolved": "26%"}, "refractive index": {"bar": "missed, with an error in a change of 4.1% among films, against a bar of 3.5% and 19% for predicting no change", "least_change_taken_as_resolved": "7%"}, "dielectric constant κ": {"bar": "missed, with an error in a change of 37% (45% among films), against a bar of 15% and 90% for predicting no change", "least_change_taken_as_resolved": "57%"}, "Tauc gap": {"bar": "missed, with an error in a change of 23%, against a bar of 9% and 39% for predicting no change", "least_change_taken_as_resolved": "26%"}, "mean bond length": {"bar": "missed, with an error in a change of 2.7% among films, against a bar of 2% and 22% for predicting no change", "least_change_taken_as_resolved": "4%"}, "mean coordination number": {"bar": "missed, with an error in a change of 13% (15% among films), against a bar of 10% and 69% for predicting no change", "least_change_taken_as_resolved": "17%"}}}, "atoms_in_the_cell": {"Ca": 17, "O": 61, "Si": 22}, "density_g_per_cm3": 2.669, "youngs_modulus_gpa": 59.258, "mean_coordination": 4.897, "mean_bond_length_angstrom": 2.032, "formation_energy_ev_per_atom": -3.164, "static_dielectric_constant": 7.951, "refractive_index": 1.601, "tauc_gap_ev": 6.522, "bulk_modulus_gpa": 52.094, "shear_modulus_gpa": 22.611, "electronic_dielectric_constant": 2.525, "hse06_gap_between_levels_at_gamma_ev": 5.71, "failures": [], "structure_from_the_learned_potential": {"cubic_cell_side_angstrom": 11.254, "positions_angstrom": {"Ca": [[1.303, 10.735, 2.978], [7.262, 0.168, 1.907], [7.393, 10.502, 9.305], [0.545, 4.413, 8.31], [5.877, 6.861, 9.957], [2.631, 2.18, 4.526], [8.245, 7.661, 7.319], [3.008, 1.761, 9.746], [0.881, 4.722, 5.036], [3.376, 6.527, 6.289], [9.661, 6.922, 10.433], [10.646, 9.122, 1.222], [2.877, 10.874, 6.544], [9.361, 8.374, 3.914], [4.002, 4.795, 1.741], [2.295, 8.766, 9.449], [7.468, 11.087, 6.102]], "O": [[3.668, 9.647, 2.018], [6.002, 5.032, 2.502], [0.582, 10.861, 0.729], [4.172, 6.305, 8.478], [1.83, 11.064, 9.585], [11.02, 2.786, 0.939], [2.212, 6.45, 1.469], [6.87, 7.281, 3.661], [1.019, 8.479, 2.841], [7.927, 0.21, 3.982], [5.286, 10.402, 6.579], [5.312, 7.819, 5.86], [0.654, 7.817, 10.941], [8.406, 9.412, 1.812], [7.975, 5.718, 9.624], [2.016, 5.805, 10.037], [5.58, 9.559, 3.828], [11.136, 0.238, 7.489], [10.369, 10.464, 3.552], [1.17, 3.109, 9.993], [7.651, 8.876, 5.426], [5.108, 0.517, 2.582], [5.606, 2.388, 9.616], [10.102, 7.368, 5.805], [9.777, 4.346, 2.517], [7.656, 3.408, 10.94], [0.347, 8.855, 7.475], [7.693, 3.502, 8.304], [3.979, 8.281, 10.866], [3.097, 4.09, 5.911], [7.129, 7.036, 1.024], [1.139, 0.68, 5.276], [4.445, 5.039, 10.77], [0.337, 5.987, 3.19], [5.719, 2.442, 1.069], [9.942, 3.798, 9.808], [6.021, 9.388, 0.826], [2.62, 6.518, 4.128], [9.688, 1.687, 2.834], [6.206, 8.533, 8.28], [3.233, 1.723, 7.179], [4.808, 7.309, 1.967], [5.371, 3.233, 7.143], [8.103, 8.626, 10.534], [9.018, 9.817, 7.706], [3.258, 10.99, 4.232], [7.239, 0.764, 10.979], [10.694, 1.197, 10.181], [1.117, 6.265, 6.822], [3.47, 1.132, 0.52], [0.238, 2.875, 6.602], [3.644, 2.748, 2.657], [3.174, 3.931, 8.564], [10.74, 9.992, 9.672], [6.975, 1.038, 7.854], [0.666, 3.037, 3.485], [9.667, 7.06, 1.83], [10.274, 6.706, 8.31], [11.242, 5.486, 0.552], [9.79, 1.092, 5.466], [3.484, 8.786, 7.482]], "Si": [[9.494, 0.51, 3.957], [6.311, 8.408, 4.696], [11.01, 2.726, 10.598], [10.474, 5.711, 2.024], [11.122, 7.286, 7.048], [3.526, 5.264, 9.498], [3.728, 3.243, 7.137], [10.575, 10.067, 8.03], [6.558, 2.213, 10.961], [4.387, 10.473, 3.246], [5.077, 8.938, 7.173], [1.646, 7.018, 2.982], [8.308, 4.148, 9.657], [7.497, 8.621, 0.766], [11.244, 1.313, 6.222], [6.24, 6.548, 2.331], [4.532, 8.649, 1.045], [6.42, 2.486, 8.156], [0.436, 11.16, 10.414], [4.363, 1.719, 1.665], [10.662, 2.939, 2.498], [1.287, 6.418, 0.117]]}}, "structure_relaxed_by_dft": {"cubic_cell_side_angstrom": 11.228, "positions_angstrom": {"Ca": [[1.289, 10.713, 2.984], [7.257, 0.192, 1.909], [7.401, 10.477, 9.309], [0.555, 4.436, 8.299], [5.866, 6.846, 9.933], [2.627, 2.164, 4.513], [8.233, 7.622, 7.314], [2.997, 1.752, 9.694], [0.874, 4.718, 5.033], [3.379, 6.51, 6.267], [9.649, 6.885, 10.407], [10.605, 9.113, 1.184], [2.856, 10.834, 6.519], [9.355, 8.361, 3.913], [3.984, 4.768, 1.746], [2.266, 8.776, 9.436], [7.444, 11.041, 6.097]], "O": [[3.653, 9.604, 2.021], [5.978, 4.992, 2.519], [0.568, 10.862, 0.741], [4.206, 6.266, 8.441], [1.806, 11.055, 9.558], [10.999, 2.782, 0.942], [2.219, 6.447, 1.462], [6.861, 7.251, 3.65], [1.001, 8.468, 2.812], [7.893, 0.204, 3.987], [5.258, 10.375, 6.553], [5.31, 7.788, 5.866], [0.654, 7.805, 10.908], [8.373, 9.397, 1.837], [7.945, 5.726, 9.551], [2.024, 5.792, 9.997], [5.573, 9.522, 3.823], [11.098, 0.255, 7.487], [10.345, 10.445, 3.569], [1.166, 3.098, 9.963], [7.647, 8.839, 5.425], [5.097, 0.503, 2.563], [5.591, 2.402, 9.585], [10.097, 7.353, 5.792], [9.739, 4.338, 2.51], [7.626, 3.435, 10.909], [0.359, 8.849, 7.465], [7.698, 3.47, 8.27], [3.94, 8.243, 10.836], [3.091, 4.08, 5.876], [7.113, 7.001, 1.019], [1.127, 0.684, 5.273], [4.439, 5.017, 10.755], [0.345, 5.971, 3.179], [5.691, 2.45, 1.066], [9.918, 3.821, 9.794], [6.002, 9.346, 0.803], [2.624, 6.536, 4.121], [9.647, 1.68, 2.824], [6.2, 8.53, 8.279], [3.225, 1.712, 7.154], [4.799, 7.273, 1.957], [5.367, 3.222, 7.109], [8.128, 8.606, 10.53], [8.994, 9.784, 7.687], [3.251, 10.962, 4.228], [7.228, 0.781, 10.957], [10.63, 1.21, 10.16], [1.141, 6.259, 6.808], [3.49, 1.077, 0.471], [0.242, 2.891, 6.6], [3.592, 2.711, 2.617], [3.164, 3.919, 8.529], [10.699, 9.977, 9.666], [6.955, 1.012, 7.848], [0.65, 3.031, 3.495], [9.645, 7.048, 1.809], [10.278, 6.684, 8.298], [0.005, 5.467, 0.548], [9.755, 1.117, 5.464], [3.47, 8.754, 7.48]], "Si": [[9.461, 0.515, 3.965], [6.306, 8.372, 4.693], [10.975, 2.736, 10.574], [10.451, 5.698, 2.015], [11.118, 7.278, 7.035], [3.534, 5.243, 9.468], [3.723, 3.235, 7.105], [10.548, 10.051, 8.02], [6.537, 2.23, 10.936], [4.38, 10.435, 3.243], [5.063, 8.915, 7.171], [1.646, 7.014, 2.968], [8.285, 4.155, 9.617], [7.488, 8.59, 0.778], [11.21, 1.329, 6.223], [6.229, 6.507, 2.329], [4.511, 8.613, 1.038], [6.409, 2.471, 8.124], [0.417, 11.158, 10.398], [4.343, 1.691, 1.636], [10.626, 2.931, 2.496], [1.299, 6.407, 0.105]]}}, "run_times": ["melt and quench on the learned potential PET-MAD-S 1.6 (with VASP's single points, to correct its pressure), 6 runs (100 to 102 atoms): 4,630 to 7,564 s each on 4 vCPUs (AMD EPYC).", "r²SCAN+rVV10 relaxation in VASP, 6 runs (100 to 102 atoms): 299 to 1,142 s each on 16 vCPUs (AMD EPYC, Intel Xeon).", "r²SCAN response to a field in VASP, 4 runs (100 to 102 atoms): 1,218 to 2,420 s each on 16 vCPUs (AMD EPYC, Intel Xeon).", "r²SCAN response to a field in VASP (again, by damped steps, as the Born charges had missed their sum rule) (100 atoms): 3,008 s on 16 vCPUs (AMD EPYC).", "r²SCAN+rVV10 force constants in VASP, 4 runs (100 to 102 atoms): 552 to 771 s each on 16 vCPUs (AMD EPYC).", "r²SCAN+rVV10 elastic constants in VASP, 6 runs (100 to 102 atoms): 753 to 1,132 s each on 16 vCPUs (AMD EPYC, Intel Xeon).", "HSE06 levels in VASP, 4 runs (100 to 102 atoms): 181 to 348 s each on 16 vCPUs (AMD EPYC, Intel Xeon).", "r²SCAN optical spectrum in VASP, 4 runs (100 to 102 atoms): 513 to 734 s each on 16 vCPUs (AMD EPYC)."]}